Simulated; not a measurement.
{"material": "amorphous SiO₂/largely crystalline HfO₂ with an oxide layer of 75% W and 25% Na", "family": "dipole layers between amorphous silica and largely crystalline hafnia", "design": {"dopant": "W", "codopant": "Na", "share": 25}, "added_cations_1e14_per_cm2": {"Na": 1.81, "W": 5.44}, "method": "Learned potentials made this structure. NEP89 quenched the two films, and PET-MAD relaxed them, and then, with every mass set to 25 u, melted the middle of the stack at 5000 K, held it at 3200 K for 4.5 ps, cooled it to 1400 K in 9 ps and then to 100 K, and relaxed it. r²SCAN at 500 eV (PAW, Γ point, dipole correction) then relaxed it for up to 12 steps, towards 0.12 eV/Å. Atoms tagged 0 stayed where the potentials put them, and those tagged 2 moved as one body. The undoped stacks' and crystalline oxides' values were calculated beforehand in the DFT code, with the same PAW files. A threshold shift is the vacuum step of a blank, which is the same stack with a layer of HfO₂, less this stack's.", "check_against_measurements": "This method missed its check: for six elements, differences between mean shifts were 0.32 V off, where 0.25 was allowed and predicting no change gives 0.44. That supports a large change's direction, and not its size. The other quantities are unchecked. No measured shift was compared for Na. No measured shift was compared for W.", "limits": "There is no silicon channel, gate metal or fixed charge, and the layer was put at the interface by hand. The potentials have no explicit long-range electrostatics. PET-MAD's energies favour large dipoles more than r²SCAN's do, so it probably exaggerates differences between layers. The slab's free faces can set its gap. The melt's height is fixed by an assumed volume for each oxide, which the added thickness mostly repeats.", "note": "This is one small glass. Its step scatters from glass to glass by 0.6 to 1.2 V, depending on the layer, so only the mean of many is a prediction. A state's shares are as the DFT code divides it among the atoms, and another division would give other shares.", "zero_of_the_shifts": "The blank only adds HfO₂ to HfO₂, which should shift nothing, yet its vacuum step lies 0.26 ± 0.05 V from that of the stack with no layer, for an unknown cause. So the zero of these shifts is unsure by about that much, and those from the blank were mostly more negative than the measured ones.", "threshold_shift_of_all_cells_V": {"mean": -0.614, "standard_error": 0.08, "cells": 126, "mean_from_the_stack_with_no_layer": -0.355}, "r2SCAN": {"vacuum_step_hafnia_less_silica_eV": -0.63, "slab_gap_eV": 2.439, "highest_filled_state_shares": {"O": 0.95, "Si": 0.0, "Hf": 0.05, "W": 0.0, "Na": 0.0}, "lowest_empty_state_shares": {"O": 0.36, "Si": 0.0, "Hf": 0.04, "W": 0.6, "Na": 0.0}, "threshold_shift_V": -0.94, "largest_force_left_eV_per_angstrom": 0.381, "dopants": {"Na": {"effective_coordination_number": 3.64, "oxygen_bond_angstrom": 2.392, "share_of_its_oxygens_on_Si": 0.43, "share_of_its_oxygens_on_Hf": 0.43}, "W": {"effective_coordination_number": 4.4, "oxygen_bond_angstrom": 1.836, "share_of_its_oxygens_on_Si": 0.08, "share_of_its_oxygens_on_Hf": 0.69}}, "Si_O_Si_bridges": 45, "oxygens_on_one_Si": 6, "O_O_bonds": 0}, "structure_from_the_learned_potentials": {"cell_angstrom": [10.5, 10.5, 30.0], "elements": "O Si Si O O Si Si O O Si O O O O O O Si Si O O O O O Si O O O O O Si O O Si Si Si O O O O O Si O Si O O Si O Si O O O O O O Si Si Si O Si O Si O O O O O Si Si Si O O O O O O O Hf O O Hf Hf O Hf O Hf O O Hf O O O Hf O O Hf O Hf O O Hf O O O O Hf O O O Hf Hf O O O Hf O Hf O Hf O O O Hf O Hf O Hf O O O Hf O O Hf O O Hf O Hf O O O Hf O O O O O O O O O O O W O W O O O O Na W W W W O O O O O Na", "tags": "011101101001001000001100111100000101100011010011010001100011010011011000122121121211212112122221111211222212211222212111211221121211122122112122111111111111111111111111111", "positions_angstrom": [[3.617, 1.126, 7.358], [0.712, 0.495, 12.745], [8.463, 0.987, 11.911], [7.189, 0.079, 9.537], [2.63, 7.328, 5.532], [6.727, 5.645, 11.694], [3.173, 1.321, 11.431], [6.095, 4.151, 5.769], [5.675, 8.63, 11.057], [1.507, 3.139, 6.154], [9.418, 0.23, 5.986], [2.203, 8.243, 10.104], [2.141, 4.634, 5.915], [0.182, 6.115, 5.978], [6.181, 2.86, 10.1], [10.441, 2.784, 5.822], [6.279, 2.517, 5.959], [1.749, 6.162, 6.308], [7.219, 9.412, 6.837], [8.988, 1.961, 7.908], [3.358, 10.207, 11.47], [9.731, 1.163, 12.915], [2.459, 2.173, 5.258], [8.832, 9.543, 6.938], [10.391, 6.653, 10.989], [2.364, 8.182, 12.913], [8.186, 8.064, 10.212], [6.802, 6.767, 12.864], [9.32, 8.074, 6.542], [2.61, 7.685, 8.627], [4.846, 8.746, 6.298], [6.202, 2.205, 7.558], [6.778, 5.261, 6.759], [7.152, 9.289, 10.602], [9.443, 6.507, 6.914], [9.146, 1.378, 10.464], [7.218, 1.933, 12.311], [1.699, 2.822, 7.749], [9.465, 6.393, 8.545], [7.808, 2.2, 5.507], [6.975, 7.024, 14.462], [5.547, 6.1, 10.674], [3.26, 8.761, 6.075], [10.07, 4.488, 12.929], [5.09, 1.649, 5.242], [9.194, 1.832, 6.284], [2.86, 1.721, 9.887], [2.208, 9.028, 11.55], [9.324, 9.931, 8.437], [8.077, 5.541, 10.802], [3.969, 6.852, 8.941], [2.619, 8.9, 7.553], [6.53, 4.688, 8.259], [0.77, 9.841, 11.609], [5.977, 2.759, 11.701], [3.077, 2.262, 8.385], [6.088, 8.315, 7.205], [6.265, 6.781, 6.714], [9.022, 6.686, 10.091], [1.858, 1.628, 12.38], [3.602, 1.123, 5.728], [4.504, 2.112, 11.97], [8.343, 5.433, 6.414], [1.749, 6.509, 7.915], [7.872, 9.969, 11.912], [2.717, 5.203, 18.533], [5.746, 3.326, 8.636], [8.63, 0.788, 9.055], [5.175, 7.469, 9.935], [5.972, 8.356, 8.837], [3.092, 10.142, 5.225], [4.138, 3.494, 8.486], [9.396, 2.316, 21.069], [0.265, 7.921, 22.752], [0.313, 9.672, 24.706], [5.23, 4.914, 19.362], [1.679, 9.67, 23.232], [0.196, 2.857, 18.984], [6.945, 6.494, 21.11], [6.928, 2.664, 23.25], [6.25, 7.948, 16.908], [5.517, 0.918, 22.762], [4.2, 0.893, 20.902], [0.876, 10.384, 18.35], [9.52, 4.415, 24.342], [9.617, 5.975, 20.659], [8.372, 9.668, 24.772], [10.321, 4.025, 20.717], [6.865, 2.688, 21.174], [8.039, 4.414, 22.963], [10.08, 3.908, 15.999], [6.928, 6.165, 23.25], [3.115, 9.668, 24.766], [8.374, 6.168, 24.772], [1.679, 2.67, 23.229], [1.12, 9.621, 21.07], [9.283, 2.69, 17.641], [10.25, 8.666, 16.292], [7.637, 6.592, 17.242], [6.931, 9.666, 23.246], [9.418, 8.092, 19.219], [1.668, 7.726, 18.877], [5.558, 2.664, 24.722], [5.512, 4.413, 22.764], [1.678, 6.17, 23.232], [2.794, 7.921, 22.948], [2.729, 0.973, 19.466], [8.043, 7.916, 22.958], [9.518, 7.917, 24.342], [3.398, 4.89, 20.532], [4.098, 6.617, 20.817], [5.514, 7.909, 22.763], [8.373, 2.664, 24.775], [9.52, 0.917, 24.341], [5.559, 6.162, 24.722], [0.404, 7.667, 20.548], [0.263, 4.419, 22.75], [0.613, 0.999, 20.338], [2.006, 6.732, 16.06], [8.243, 6.0, 14.793], [0.315, 2.67, 24.707], [9.437, 9.694, 17.74], [9.358, 0.204, 19.647], [4.261, 4.418, 24.344], [5.558, 9.666, 24.713], [1.181, 8.521, 14.968], [1.575, 5.908, 21.051], [2.796, 0.918, 22.946], [7.693, 4.321, 19.388], [4.261, 7.917, 24.344], [9.616, 5.443, 17.99], [2.147, 5.353, 12.575], [7.771, 0.917, 20.605], [2.792, 4.422, 22.948], [0.314, 6.168, 24.708], [5.513, 7.996, 20.7], [0.267, 0.924, 22.75], [4.263, 0.917, 24.342], [1.539, 2.818, 21.142], [7.625, 1.872, 18.588], [8.045, 0.916, 22.955], [8.034, 6.418, 19.394], [3.116, 2.669, 24.758], [3.116, 6.171, 24.763], [5.782, 1.01, 19.723], [4.286, 7.482, 17.597], [7.265, 9.887, 17.552], [6.356, 1.344, 15.857], [6.155, 4.26, 12.318], [4.511, 0.062, 17.549], [5.61, 6.674, 15.291], [6.48, 7.838, 18.965], [1.012, 10.371, 14.205], [8.81, 5.191, 16.363], [4.369, 3.034, 20.62], [0.493, 5.892, 12.614], [7.273, 8.449, 15.167], [5.405, 2.721, 17.905], [2.232, 1.635, 16.64], [2.449, 9.341, 16.485], [0.531, 2.099, 15.021], [6.064, 3.358, 19.54], [6.14, 0.966, 17.494], [2.545, 0.274, 17.621], [2.657, 6.799, 17.718], [7.673, 3.912, 16.733], [9.55, 1.011, 16.783], [4.171, 9.491, 20.836], [7.002, 9.655, 21.194], [0.175, 7.03, 14.0], [3.9, 6.437, 13.581]]}, "structure_after_r2SCAN": {"cell_angstrom": [10.5, 10.5, 30.0], "elements": "O Si Si O O Si Si O O Si O O O O O O Si Si O O O O O Si O O O O O Si O O Si Si Si O O O O O Si O Si O O Si O Si O O O O O O Si Si Si O Si O Si O O O O O Si Si Si O O O O O O O Hf O O Hf Hf O Hf O Hf O O Hf O O O Hf O O Hf O Hf O O Hf O O O O Hf O O O Hf Hf O O O Hf O Hf O Hf O O O Hf O Hf O Hf O O O Hf O O Hf O O Hf O Hf O O O Hf O O O O O O O O O O O W O W O O O O Na W W W W O O O O O Na", "tags": "011101101001001000001100111100000101100011010011010001100011010011011000122121121211212112122221111211222212211222212111211221121211122122112122111111111111111111111111111", "positions_angstrom": [[3.617, 1.126, 7.358], [0.688, 0.547, 12.716], [8.443, 0.941, 11.921], [7.181, 0.04, 9.523], [2.63, 7.328, 5.532], [6.767, 5.574, 11.594], [3.151, 1.312, 11.414], [6.095, 4.151, 5.769], [5.661, 8.581, 11.045], [1.507, 3.139, 6.154], [9.418, 0.23, 5.986], [2.118, 8.281, 10.034], [2.141, 4.634, 5.915], [0.182, 6.115, 5.978], [6.166, 2.808, 10.084], [10.441, 2.784, 5.822], [6.279, 2.517, 5.959], [1.749, 6.162, 6.308], [7.219, 9.412, 6.837], [8.988, 1.961, 7.908], [3.276, 10.189, 11.52], [9.697, 1.125, 12.936], [2.459, 2.173, 5.258], [8.832, 9.543, 6.938], [10.447, 6.71, 11.058], [2.094, 8.061, 12.695], [8.183, 8.0, 10.214], [6.698, 6.731, 12.71], [9.32, 8.074, 6.542], [2.61, 7.685, 8.627], [4.846, 8.746, 6.298], [6.202, 2.205, 7.558], [6.778, 5.261, 6.759], [7.151, 9.24, 10.581], [9.443, 6.507, 6.914], [9.106, 1.376, 10.472], [7.179, 1.87, 12.299], [1.699, 2.822, 7.749], [9.465, 6.393, 8.545], [7.808, 2.2, 5.507], [7.277, 7.102, 14.19], [5.653, 6.016, 10.504], [3.26, 8.761, 6.075], [10.56, 4.444, 12.731], [5.09, 1.649, 5.242], [9.194, 1.832, 6.284], [2.873, 1.674, 9.865], [2.062, 9.08, 11.434], [9.324, 9.931, 8.437], [8.183, 5.463, 10.813], [3.969, 6.852, 8.941], [2.619, 8.9, 7.553], [6.53, 4.688, 8.259], [0.691, 9.966, 11.488], [5.966, 2.711, 11.682], [3.077, 2.262, 8.385], [6.088, 8.315, 7.205], [6.265, 6.781, 6.714], [9.09, 6.658, 10.126], [1.821, 1.716, 12.309], [3.602, 1.123, 5.728], [4.486, 2.072, 11.975], [8.343, 5.433, 6.414], [1.749, 6.509, 7.915], [7.87, 9.921, 11.884], [3.505, 5.438, 18.118], [5.746, 3.326, 8.636], [8.617, 0.781, 9.057], [5.205, 7.424, 9.912], [5.972, 8.356, 8.837], [3.092, 10.142, 5.225], [4.138, 3.494, 8.486], [10.152, 2.587, 20.584], [1.016, 8.202, 22.252], [1.064, 9.954, 24.207], [5.999, 5.191, 18.886], [2.43, 9.952, 22.732], [0.884, 3.167, 18.458], [7.706, 6.758, 20.612], [7.679, 2.945, 22.751], [6.907, 8.214, 16.554], [6.268, 1.2, 22.262], [4.948, 1.161, 20.392], [1.585, 10.685, 17.867], [10.271, 4.696, 23.843], [10.378, 6.218, 20.134], [9.123, 9.949, 24.272], [11.075, 4.288, 20.213], [7.617, 3.0, 20.657], [8.79, 4.695, 22.464], [10.926, 4.199, 15.521], [7.679, 6.446, 22.75], [3.866, 9.95, 24.267], [9.125, 6.449, 24.272], [2.43, 2.951, 22.73], [1.879, 9.908, 20.572], [10.045, 3.003, 17.024], [10.752, 8.701, 16.048], [8.388, 6.915, 16.742], [7.682, 9.947, 22.746], [10.132, 8.411, 18.853], [2.302, 7.95, 18.369], [6.309, 2.945, 24.223], [6.263, 4.695, 22.264], [2.429, 6.452, 22.732], [3.545, 8.202, 22.448], [3.485, 1.232, 18.934], [8.794, 8.197, 22.459], [10.269, 8.198, 23.842], [4.169, 5.125, 20.126], [4.844, 6.863, 20.372], [6.265, 8.191, 22.264], [9.124, 2.945, 24.276], [10.271, 1.199, 23.841], [6.31, 6.444, 24.223], [1.131, 7.935, 20.095], [1.014, 4.7, 22.251], [1.357, 1.277, 19.843], [2.928, 6.928, 15.639], [8.625, 6.191, 14.281], [1.066, 2.951, 24.208], [10.09, 10.023, 17.334], [10.093, 0.469, 19.214], [5.012, 4.699, 23.845], [6.308, 9.948, 24.213], [1.676, 8.545, 14.789], [2.33, 6.173, 20.571], [3.547, 1.2, 22.446], [8.465, 4.611, 18.817], [5.012, 8.198, 23.845], [10.437, 5.917, 17.396], [2.511, 5.43, 12.372], [8.5, 1.205, 20.104], [3.543, 4.704, 22.448], [1.065, 6.449, 24.209], [6.246, 8.247, 20.216], [1.018, 1.205, 22.25], [5.014, 1.198, 23.843], [2.306, 3.097, 20.627], [8.364, 2.176, 18.062], [8.796, 1.198, 22.456], [8.812, 6.729, 18.879], [3.867, 2.95, 24.259], [3.866, 6.452, 24.264], [6.53, 1.29, 19.206], [4.99, 7.899, 17.453], [7.974, 10.203, 17.077], [7.094, 1.626, 15.332], [6.15, 4.223, 12.259], [5.222, 0.346, 16.996], [6.08, 6.762, 15.252], [7.309, 8.168, 18.538], [1.278, 10.36, 14.033], [9.706, 5.615, 15.763], [5.13, 3.284, 20.095], [0.856, 5.936, 12.571], [7.592, 8.613, 14.666], [6.155, 3.021, 17.377], [2.972, 1.876, 16.11], [3.062, 9.545, 16.038], [1.776, 2.853, 14.364], [6.859, 3.65, 19.017], [6.853, 1.268, 16.97], [3.252, 0.524, 17.12], [3.442, 7.049, 17.358], [8.576, 4.304, 16.181], [10.251, 1.249, 16.308], [4.923, 9.762, 20.329], [7.742, 9.953, 20.702], [0.633, 6.626, 14.298], [4.327, 6.176, 13.744]]}, "run_times": ["melt and quench of 2 cells with the learned potential PET-MAD, 64 runs (171 atoms): 2,325 to 6,696 s each on 4 vCPUs (AMD EPYC, Intel Xeon).", "r²SCAN relaxation, 127 runs (171 atoms): 141 to 1,203 s each on 16 vCPUs (AMD EPYC, Intel Xeon).", "HSE06 single point, 4 runs (171 atoms): 728 to 1,085 s each on 16 vCPUs (AMD EPYC, Intel Xeon)."]}